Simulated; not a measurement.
{"formula": "BaCu2GaSe4", "space_group": "I-42m", "property": "orbital make-up of the electronic states", "method": {"name": "r²SCAN, with Löwdin's projections of the states", "program": "our DFT code", "known_error": "In our tests on 61 crystals, our DFT code and VASP agreed within 0.05 eV on a centre and 1 point on a share nine times in ten, but another choice of orbitals often changes a share by 10 to 60% of itself, and typically moves a centre by 0.1 eV, or by 0.3 for an early metal's d and 0.7 for a metal's p."}, "notes": ["Our DFT code projects the states on free atoms' orbitals, made orthogonal by Löwdin's method, and our own script averages over energy, so counts and shares are approximate.", "A shell's centre is the mean energy of the middle 80% of its filled states, over all its element's atoms, and its marks are the means around their 10% and 90% points. Its count includes its share of the bonds, so a formally empty shell has one too.", "Energies are from the Fermi level, and states are counted down to −12 eV, or −17 for Ba 5p, Ga 4s, Ga 4p and Se 4p. A shell may have gaps between its marks, so its centre is a mean and needn't be a level. Weight in a distant band can pull a mark far out, and the centre too.", "Densities of states are of both spins, and are converged to about 5%, except beside narrow peaks and in dips. Those at the Fermi level are averaged over about 0.1 eV, so beside a steep edge they take in its tail.", "The rest of the states lies in shells that aren't named, such as most elements' outer s, or in no orbital, as between the atoms. Most metals' empty p shells aren't projected on, so their neighbours' counts and shares take in part of that weight.", "The empty d shell of Ba is projected on for the shares, and not for the counts.", "The d shell of Ba is wide enough to take in part of the neighbours' states, so its weight at the Fermi level can be too high.", "These states are calculated without spin–orbit coupling, which would split Ba 5p and Se 4p."], "caution": "The crystal's structure or ground state is in some doubt; see the notes after the results.", "values": {"filled_shells": {"Ba 5p": {"electrons_per_atom": 6.0, "centre_eV": -12.47, "lower_mark_eV": -13.5, "upper_mark_eV": -11.8}, "Cu 3d": {"electrons_per_atom": 9.7, "centre_eV": -2.11, "lower_mark_eV": -3.3, "upper_mark_eV": -1.1}, "Ga 4s": {"electrons_per_atom": 1.0, "centre_eV": -7.56, "lower_mark_eV": -13.8, "upper_mark_eV": -4.4}, "Ga 4p": {"electrons_per_atom": 1.8, "centre_eV": null, "lower_mark_eV": null, "upper_mark_eV": -1.8}, "Se 4p": {"electrons_per_atom": 4.8, "centre_eV": -2.76, "lower_mark_eV": -5.2, "upper_mark_eV": -0.8}}, "states_at_the_fermi_level_per_eV_per_atom": 0.49, "mean_states_per_eV_per_atom_in_ranges_from_the_fermi_level": {"−1.5 to 0 eV": 0.69, "−0.3 to 0 eV": 0.4, "0 to 0.3 eV": 0.36, "0 to 1.5 eV": 0.084}, "shares_at_the_fermi_level_percent": {"Se 4p": 55, "Cu 3d": 36, "Ba 5d": 3, "Ga 4p": 2, "the rest": 5}, "states_at_the_fermi_level_per_eV_per_atom_of_its_element": {"Ba 5d": 0.1, "Cu 3d": 0.7, "Ga 4s": 0.005, "Ga 4p": 0.069, "Se 4p": 0.54}}, "structure": {"cell": {"a": 6.753, "c": 8.467}, "sites": [["Ba", "2a", 0, 0, 0], ["Cu", "4d", 0, 0.5, 0.25], ["Ga", "2b", 0, 0, 0.5], ["Se", "8i", 0.201, 0.201, 0.3274]], "relaxed_in": "r²SCAN", "starting_structure": "a calculated one from the Alexandria database"}, "ground_state": {"method": "r²SCAN", "program": "our DFT code", "energy_above_hull_meV_per_atom": 73, "magnetic_order": "ferromagnetic", "kind_of_order_is_decided_in_this_method": false}, "notes_on_the_results": {"notes": ["Part of Ga 4p lies far down, among the s bands, which pull its lower mark down to −13.3 eV, and can pull its centre too, which comes out at −6.19 eV, so neither is given as a value.", "Within 1.5 eV of the Fermi level the density of states, per eV and atom and averaged over about 0.1 eV, is highest (1.38) at the lower end of that range. Unaveraged, it is under 0.002, as in a gap or a very light band, from about +0.68 to +1.38 eV.", "The remaining notes are on the crystal's structure and ground state.", "The magnetic order is undecided, since the lowest states are too close to rank with confidence. DFT often gives a metal weak moments that the real one lacks, so this one's may not be real."]}, "run_times": {"this_property": ["Our DFT code, r²SCAN single point with density of states, 2 runs (8 atoms, 8×8×8 k-mesh, 14×14×14 k-mesh for the density of states, spin-polarised): 86 s to 1.9 min each on 16 vCPUs (AMD EPYC).", "Of these, the runs added for the analysis of the shells (methods run: r²SCAN) used 31 vCPU-minutes.", "Of these, the runs added for the analysis of the Fermi level (methods run: r²SCAN) used 23 vCPU-minutes.", "A calculation may also rest on runs that weren't added for it."]}}